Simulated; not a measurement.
{"formula": "BaAg2Sn2", "space_group": "I4/mmm", "property": "thermal expansion", "method": {"name": "the quasi-harmonic approximation to first order (Grüneisen's relation), by finite displacements in r²SCAN", "program": "The DFT code for the forces and stresses, with our own scripts for the phonons and their sums", "known_error": "In our test of r²SCAN on 24 metals, mostly elements, the mean coefficient near 300 K was typically 10% from the measured one, and nine in ten were within 27%, while along an axis r²SCAN and PBEsol differed by up to 7 × 10⁻⁶/K in seven metals, and by 17 in a layered one."}, "notes": ["The phonons are frozen waves at 7 special wavevectors, in supercells of up to 30 atoms, with the crystal pulled and pushed by up to 0.8%.", "The modes and the stiffness are kept as at 0 K, so above 300 K a real crystal's coefficient usually rises further than these do.", "The full quasi-harmonic approximation, which lets the crystal soften as it swells, is no surer than the first order. Here the full approximation takes each frequency as a straight line in the strain. In our test on seven cubic crystals, a fifth to a third of its rise over the first-order value came from that simplification.", "The listed modes are at the volume of 0 K, and their Grüneisen parameters are for pressure from all sides. A single mode's is less sure than a group's, above all at a low frequency.", "In a metal the axes are much less sure than their mean.", "Left out are defects, melting and other changes of phase, and any anharmonicity beyond the modes' shift with strain.", "A mean coefficient is over the directions, and at one temperature unless a range is named. The bulk moduli are Reuss's bound. Those at 0 and 300 K are the static lattice's at those temperatures' volumes, so they have only the softening that comes from swelling. The modes are grouped by frequency, and their Grüneisen parameters are weighted by heat capacity. Those, the thermal pressures and any compliances are at the volume of 0 K with zero-point motion, and the mean coefficient is the thermal pressure over three times the modulus there.", "Wavevectors q are in the reciprocal axes of the conventional cell.", "The values leave out spin–orbit coupling."], "caution": "Some of these results are doubtful; see the notes after them.", "structure": {"cell": {"a": 4.85, "c": 11.504}, "sites": [["Ba", "2a", 0, 0, 0], ["Ag", "4d", 0, 0.5, 0.25], ["Sn", "4e", 0, 0, 0.3746]], "relaxed_in": "r²SCAN", "starting_structure": "a measured one from the Crystallography Open Database"}, "values": {"mean_linear_expansion_at_300_K_1e-6_per_K": 17.1, "expansion_by_axis_at_300_K_1e-6_per_K": {"a": 23, "b": 23, "c": 5.4}, "thermal_pressure_by_axis_at_300_K_MPa_per_K": {"a": 2.9, "b": 2.9, "c": 2.3}, "compliances_at_0_K_per_TPa": {"S11 + S12": 12.9, "S13": -6.23, "S33": 18.0}, "mean_linear_expansion_by_temperature_1e-6_per_K": {"100 K": 14.6, "200 K": 16.6, "300 K": 17.1, "400 K": 17.3, "500 K": 17.4, "700 K": 17.5, "1000 K": null, "1300 K": null}, "mean_linear_expansion_from_300_to_1000_K_1e-6_per_K": null, "fully_quasi_harmonic_expansion_at_300_K_1e-6_per_K": 19.1, "electrons_part_of_expansion_1e-6_per_K": 0.1, "mean_gruneisen_parameter_at_300_K": 1.8, "mean_frequency_by_third_of_the_modes_cm-1": {"lowest": 47, "middle": 89, "highest": 134}, "gruneisen_parameter_by_third_of_the_modes": {"lowest": 1.2, "middle": 2.1, "highest": 2.2}, "part_of_mean_expansion_by_third_of_the_modes_1e-6_per_K": {"lowest": 3.8, "middle": 6.5, "highest": 6.7}, "thermal_pressure_at_300_K_MPa_per_K": 2.7, "zero_point_swelling_percent_of_volume": 0.37, "volume_at_300_K_Å3_per_atom": 27.49, "density_at_300_K_g_per_cm3": 7.13, "static_bulk_modulus_GPa": 54, "bulk_modulus_at_0_K_GPa": 53, "bulk_modulus_at_300_K_GPa": 50, "heat_capacity_at_constant_pressure_at_300_K_J_per_K_mol_atoms": 25.4, "specific_heat_at_300_K_J_per_g_K": 0.215, "electrons_part_of_heat_capacity_J_per_K_mol_atoms": 0.3, "calculated_wavevectors": [{"at": "q = (1/6, 0, 1/6)", "percent_of_zone": 11.1, "modes_as_cm-1_and_gruneisen_parameter": [[15, 1.0], [19, 0.7], [24, 1.2], [33, 1.3], [44, 1.7], [77, 2.2], [80, 2.2], [87, 2.1], [89, 2.2], [117, 2.0], [128, 2.1], [132, 2.1], [139, 2.0], [140, 2.0], [150, 2.3]]}, {"at": "q = (1/6, 0, 5/6)", "percent_of_zone": 11.1, "modes_as_cm-1_and_gruneisen_parameter": [[21, 0.8], [36, 1.0], [42, 1.1], [44, 1.5], [72, 2.1], [74, 2.2], [79, 2.1], [85, 2.2], [86, 2.1], [103, 1.8], [128, 2.0], [131, 2.0], [139, 2.2], [142, 2.1], [153, 2.3]]}, {"at": "q = (1/2, 0, 1/2)", "percent_of_zone": 11.1, "modes_as_cm-1_and_gruneisen_parameter": [[35, 1.8], [36, 1.1], [45, 1.1], [64, 2.2], [68, 1.4], [74, 1.6], [82, 1.9], [83, 2.1], [94, 2.2], [120, 2.2], [121, 2.1], [122, 2.1], [136, 2.1], [138, 1.9], [152, 2.4]]}, {"at": "q = (1/3, 1/6, 1/2)", "percent_of_zone": 22.2, "modes_as_cm-1_and_gruneisen_parameter": [[30, 0.5], [40, 1.3], [49, 0.9], [61, 1.7], [67, 1.6], [74, 2.0], [80, 2.1], [88, 2.1], [88, 2.2], [113, 2.0], [122, 2.2], [128, 2.1], [132, 2.1], [136, 2.1], [154, 2.3]]}, {"at": "q = (1/3, 1/6, 1/6)", "percent_of_zone": 11.1, "modes_as_cm-1_and_gruneisen_parameter": [[24, 0.2], [41, 1.2], [47, 1.1], [61, 1.8], [65, 1.6], [70, 1.9], [79, 2.2], [85, 2.1], [90, 2.2], [116, 2.1], [120, 2.2], [129, 2.1], [131, 2.1], [137, 2.0], [154, 2.3]]}, {"at": "q = (1/3, 1/6, 5/6)", "percent_of_zone": 11.1, "modes_as_cm-1_and_gruneisen_parameter": [[32, 0.3], [39, 1.2], [54, 1.0], [61, 1.3], [70, 2.0], [74, 2.1], [81, 2.1], [85, 2.1], [93, 2.2], [111, 1.9], [123, 2.2], [129, 2.2], [132, 2.0], [135, 2.1], [155, 2.3]]}, {"at": "q = (1/2, 1/3, 1/6)", "percent_of_zone": 22.2, "modes_as_cm-1_and_gruneisen_parameter": [[22, -0.5], [53, 0.8], [59, 0.8], [66, 1.7], [71, 2.1], [80, 1.9], [84, 2.3], [85, 2.1], [89, 2.1], [114, 1.9], [118, 2.1], [122, 2.3], [128, 2.4], [130, 2.2], [157, 2.3]]}]}, "measured": ["Measured: density 7.47 g/cm³ (ThCr2Si2 type, X-ray density, X-ray diffraction).", "Measured: volume 26.26 Å³/atom (diffraction)."], "ground_state": {"method": "r²SCAN", "program": "dft", "energy_above_hull_meV_per_atom": 0, "magnetic_order": "none"}, "notes_on_the_results": {"notes": ["As a check, a set that samples the zone more coarsely (3 special wavevectors, in supercells of up to 20 atoms) gives a mean coefficient of 17.3 × 10⁻⁶/K and a mean Grüneisen parameter of 1.82, both at 300 K. Along an axis the two sets' coefficients differ by up to 1.2 × 10⁻⁶/K. Both sets were chosen by the learned potential PET-OMat, which gives 26.9 × 10⁻⁶/K for the mean coefficient at 300 K, on a structure that the potential relaxed and DFT didn't.", "By 1000 K its length along an axis has changed by over 1.7%, beyond which this first-order theory isn't trusted. At face value, and if the crystal stays solid, its mean coefficients in 10⁻⁶/K are 17.6 at 1000 K, 17.8 at 1300 K and an average of 17.5 from 300 to 1000 K, none of which is counted as a result.", "In the coarser set of wavevectors, the Grüneisen parameters of the groups of modes differ by up to 0.06, and their mean frequencies by up to 1%.", "Modes with a negative Grüneisen parameter cancel under 1% of what the rest adds to the mean coefficient. In the coarser set that share is 0%.", "In DFT the crystal has no imaginary mode at the wavevectors that were calculated for these numbers, near the volume that zero-point motion gives it. The electrons are smeared by 0.25 eV, which can hide an instability that comes from states near the Fermi level. The crystal is stable throughout the zone in the learned potential PET-OMat, on a structure that the potential relaxed and DFT didn't. But in the learned potentials PET-OMAD and PET-MAD, which relax the structure in place of DFT, the crystal has imaginary modes of 21i and 8i cm⁻¹ at rest or under a slight strain. None of the distortions that DFT tried, which a separate search in learned potentials chose and which were frozen in with nothing relaxed, lowers its energy by as much as 0.3 meV per atom. If it has a very soft mode after all, so few wavevectors miss what that adds.", "Its harmonic spectrum, by frozen waves, leaves it unsettled whether any mode is imaginary. The lowest came out at 4i cm⁻¹ at q = (0, 0, 1/4).", "The remaining notes are on the crystal's structure and ground state.", "Learned potentials relaxed some other structures of this formula and put them higher, and DFT didn't calculate them, so one may still be lower."]}, "run_times": {"this_property": ["The learned potential PET-OMAD, relaxation, and quasi-harmonic phonons in supercells (5-atom unit cell): 53 s on 4 vCPUs (AMD EPYC).", "The learned potential PET-MAD, relaxation, and quasi-harmonic phonons in supercells (5-atom unit cell): 61 s on 4 vCPUs (AMD EPYC).", "The learned potential PET-OMat, relaxation, and quasi-harmonic phonons in supercells (5-atom unit cell): 53 s on 4 vCPUs (AMD EPYC).", "The learned potential PET-MAD, search for soft phonons and shears in small supercells, with nothing relaxed (5-atom unit cell, 18 irreducible q-points): 30 s on 4 vCPUs (AMD EPYC).", "The learned potential PET-OMat, search for soft phonons and shears in small supercells, with nothing relaxed (5-atom unit cell, 18 irreducible q-points): 26 s on 4 vCPUs (AMD EPYC).", "r²SCAN single point, 243 runs: from 17 s (20 atoms, 196 k-points) to 86 s (30 atoms, 40 k-points) on 16 vCPUs, summing to 3.4 h.", "r²SCAN single point, 41 runs: from 10 s (5 atoms, 600 k-points) to 41 s (10 atoms, 105 k-points) on 4 vCPUs (AMD EPYC), summing to 18 min.", "Together these used 55 vCPU-hours."]}}